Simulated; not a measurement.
{"material": "MoPt₂Si₃ on SiGe(110)", "family": "metallic compounds on silicon and germanium", "design": {"semiconductor": "SiGe", "face": "(110)", "contact": "MoPt2Si3"}, "name": "MoPt₂Si₃ on SiGe(110)", "semiconductor": "SiGe", "semiconductor_face": "(110)", "contact": "MoPt2Si3", "contact_structure": "relaxed from COD 1563776", "contact_space_group": "Pmc2_1", "spin": "none, so any magnetic order is left out", "terminating_element": null, "segregated_element": null, "method": "Periodic cells of alternating semiconductor and contact, each with two interfaces and its own orientation of the contact, which takes the strain. The learned potential PET-MAD chose each cell's endings and arrangement. Our DFT code then relaxed all but the semiconductor's middle in r²SCAN (PAW, 480 eV). A barrier joins r²SCAN's Fermi level to the bulk's HSE06 band edges through the electrostatic potential in that middle, with spin–orbit coupling in the valence edge. It and the interface energy are means of the cell's two interfaces. The interface energy is against the bulk semiconductor and the strained contact, whose strain energy is the learned potential's, at the chemical potentials given, which are in the middle of any range that is left free, and against the pure element for any added atoms. That with no reservoir has each cell at the potentials that favour it least, of those that the two crystals allow. A relaxation has settled once its forces are under 0.12 eV/Å and the next step promises under 0.03 eV, or once they are under 0.35 eV/Å and two steps have gained under 0.03 eV.", "check_against_measurements": {"summary": "This method failed its comparison with measurements on such contacts. Against published barriers of 12 compound contacts on Si and Ge, half of them sputtered nitrides and most with one reading, it was 0.30 eV off (root mean square). The difference between two contacts was 0.36 eV off, which is worse than the 0.26 eV of predicting none, and had the right sign in only 7 of 18 pairs that differ by 0.2 eV or more. Three of the nitrides, including the worst miss, had an amorphous layer at the interface, which the calculation lacks, but it fails without them too. SiGe and interface energies are unchecked. So these values are this method's, and aren't known to be a real contact's.", "properties": {}}, "notes": ["every interface is clean and at 0 K; the search lets the outer 3 to 4 Å of each crystal mix, which for a reactive metal can take up most or all of the contact, as that may be only 11 Å thick", "the search is short and can miss the lowest arrangement, and the barriers have no image lowering or band bending", "the k-mesh is shifted to leave out the zone's centre, so states at a band's very edge aren't sampled; a negative barrier means that the Fermi level lies in the band, and its size is rough", "VASP supplied the band edges' small steps from the k-mesh to the true extrema, and the spin–orbit shift", "SiGe is an ordered crystal, which stands for the alloy with equal parts"], "caution": "Some of these results are doubtful; see the notes after them.", "electron_barrier_eV": 0.8, "hole_barrier_eV": 0.24, "hse06_band_gap_eV": 1.03, "interface_energy_J_per_m2": 0.72, "interface_energy_with_no_reservoir_J_per_m2": 2.09, "values_are": "means over the cells", "cells_without_a_result": 0, "barrier_standard_error_eV": 0.08, "barrier_standard_error_is": "from the 0.14 eV by which such a contact's cells usually scatter", "chemical_potentials_against_the_elements_eV": {"Si": 0.01, "Ge": 0.01, "Mo": -1.97, "Pt": -0.98}, "cells": [{"contact_face": "(010)", "contact_strains_percent": [0.7, -6.2], "area_angstrom2": 108.7, "formula": "Ge65Mo12Pt52Si125", "electron_barrier_eV": 0.87, "hole_barrier_eV": 0.16, "interface_energy_J_per_m2": 0.54, "k_mesh": [4, 2, 1], "largest_force_eV_per_angstrom": 0.104, "relaxation_settled": true, "thickest_mixed_layer_angstrom": 1.0, "contact_atoms": 124, "contact_atoms_over_3.6_angstrom_from_the_semiconductors": 91, "structure_from_the_learned_potential": {"lattice_angstrom": [[3.921, 5.545, 0.0], [-11.762, 11.089, 0.0], [-1.519, 1.201, 42.72]], "species": ["Pt", "Pt", "Pt", "Pt", "Pt", "Pt", "Pt", "Pt", "Pt", "Pt", "Pt", "Pt", "Si", "Si", "Si", "Si", "Si", "Si", "Si", "Si", "Si", "Si", "Si", "Pt", "Pt", "Pt", "Pt", "Pt", "Si", "Pt", "Pt", "Pt", "Si", "Si", "Si", "Ge", "Ge", "Si", "Si", "Ge", "Ge", "Ge", "Ge", "Ge", "Ge", "Si", "Si", "Ge", "Si", "Si", "Si", "Ge", "Si", "Si", "Si", "Si", "Ge", "Ge", "Ge", "Ge", "Ge", "Si", "Si", "Si", "Si", "Si", "Si", "Ge", "Ge", "Ge", "Ge", "Ge", "Si", "Si", "Si", "Si", "Si", "Ge", "Ge", "Ge", "Ge", "Ge", "Si", "Si", "Si", "Si", "Si", "Ge", "Ge", "Ge", "Ge", "Ge", "Si", "Si", "Si", "Si", "Si", "Ge", "Ge", "Ge", "Ge", "Ge", "Si", "Si", "Si", "Si", "Si", "Ge", "Ge", "Ge", "Ge", "Ge", "Si", "Si", "Si", "Si", "Si", "Ge", "Ge", "Ge", "Ge", "Ge", "Si", "Si", "Si", "Si", "Si", "Ge", "Ge", "Ge", "Ge", "Ge", "Ge", "Ge", "Ge", "Si", "Ge", "Si", "Si", "Ge", "Si", "Si", "Si", "Ge", "Ge", "Si", "Si", "Si", "Ge", "Ge", "Si", "Ge", "Si", "Ge", "Ge", "Si", "Si", "Ge", "Si", "Si", "Pt", "Ge", "Pt", "Ge", "Si", "Pt", "Pt", "Pt", "Pt", "Pt", "Pt", "Pt", "Si", "Si", "Si", "Si", "Si", "Si", "Si", "Si", "Si", "Si", "Si", "Pt", "Pt", "Pt", "Pt", "Pt", "Pt", "Pt", "Pt", "Pt", "Pt", "Pt", "Si", "Si", "Si", "Si", "Si", "Si", "Si", "Si", "Si", "Si", "Si", "Si", "Pt", "Pt", "Pt", "Pt", "Pt", "Pt", "Mo", "Mo", "Mo", "Mo", "Mo", "Mo", "Si", "Si", "Si", "Si", "Si", "Si", "Si", "Si", "Si", "Si", "Si", "Si", "Mo", "Mo", "Mo", "Mo", "Mo", "Mo", "Pt", "Pt", "Pt", "Pt", "Pt", "Pt", "Si", "Si", "Si", "Si", "Si", "Si", "Si", "Si", "Si", "Si", "Si", "Si"], "cartesian_positions_angstrom": [[2.761, 4.837, -17.13], [-4.517, 13.083, -17.088], [-6.47, 10.24, -16.921], [-3.676, 4.876, -16.878], [0.788, 2.004, -16.81], [-1.817, 7.645, -16.733], [-6.095, 6.17, -16.424], [0.486, 6.224, -16.399], [-4.166, 8.948, -16.413], [-8.631, 11.799, -16.407], [-1.442, 3.439, -16.318], [-6.745, 14.528, -16.248], [-4.779, 11.246, -15.526], [-0.008, 8.504, -15.357], [-9.025, 14.28, -15.381], [-1.92, 5.718, -15.33], [-6.9, 8.478, -15.345], [-11.411, 11.075, -15.226], [-5.235, 13.708, -14.574], [-4.659, 5.058, -14.429], [-3.015, 8.225, -14.422], [-0.217, 2.793, -14.3], [-7.892, 11.32, -14.127], [1.602, 7.349, -14.006], [-5.335, 7.395, -14.047], [-9.969, 12.615, -13.989], [-3.095, 10.544, -13.99], [-0.087, 5.092, -13.862], [2.342, 5.096, -13.788], [-5.741, 11.687, -13.344], [-2.863, 6.218, -13.222], [-9.651, 9.982, -13.09], [-5.722, 8.331, -11.95], [-6.177, 13.529, -11.961], [-1.994, 8.267, -11.906], [-7.409, 10.02, -11.885], [-8.065, 15.246, -11.889], [-1.999, 2.652, -11.842], [-9.889, 13.614, -11.848], [-3.85, 4.165, -11.85], [-3.89, 9.858, -11.73], [-0.032, 4.028, -11.647], [-5.834, 7.016, -9.894], [-1.961, 6.93, -9.851], [1.937, 6.863, -9.834], [-3.93, 5.545, -9.865], [-7.882, 16.537, -9.857], [-9.819, 12.357, -9.82], [-0.028, 5.506, -9.79], [-7.77, 11.133, -9.784], [-3.883, 11.218, -9.788], [-5.856, 12.592, -9.752], [-9.826, 13.8, -7.877], [-1.983, 2.74, -7.879], [-5.833, 8.339, -7.88], [-1.956, 8.317, -7.872], [-3.886, 9.753, -7.862], [-3.924, 4.166, -7.873], [-7.793, 9.724, -7.839], [-7.881, 15.225, -7.848], [-0.016, 4.119, -7.835], [-5.867, 13.935, -7.798], [-7.825, 11.102, -5.877], [-3.913, 5.538, -5.894], [-3.902, 11.102, -5.88], [-11.785, 11.082, -5.89], [-0.01, 5.53, -5.886], [-5.863, 12.487, -5.879], [-1.96, 6.937, -5.895], [-5.858, 6.946, -5.903], [-9.81, 12.46, -5.885], [1.944, 6.93, -5.891], [-5.881, 13.861, -3.921], [-1.96, 8.317, -3.921], [-5.881, 8.317, -3.921], [-9.802, 13.861, -3.921], [-1.96, 2.772, -3.921], [-7.841, 9.703, -3.921], [-3.921, 4.158, -3.921], [-3.921, 9.703, -3.921], [-7.841, 15.248, -3.921], [0.0, 4.158, -3.921], [-7.841, 11.089, -1.96], [-3.921, 5.545, -1.96], [-3.921, 11.089, -1.96], [0.0, 0.0, -1.96], [0.0, 5.545, -1.96], [-5.881, 12.475, -1.96], [-1.96, 6.931, -1.96], [-5.881, 6.931, -1.96], [-9.802, 12.475, -1.96], [1.96, 6.931, -1.96], [-5.881, 13.861, 0.0], [-1.96, 8.317, 0.0], [-5.881, 8.317, 0.0], [-9.802, 13.861, 0.0], [-1.96, 2.772, 0.0], [-7.841, 9.703, 0.0], [-3.921, 4.158, 0.0], [-3.921, 9.703, 0.0], [-7.841, 15.248, 0.0], [0.0, 4.158, 0.0], [-7.841, 11.089, 1.96], [-3.921, 5.545, 1.96], [-3.921, 11.089, 1.96], [-11.762, 11.089, 1.96], [0.0, 5.545, 1.96], [-5.881, 12.475, 1.96], [-1.96, 6.931, 1.96], [-5.881, 6.931, 1.96], [-9.802, 12.475, 1.96], [1.96, 6.931, 1.96], [-5.881, 13.861, 3.921], [-1.96, 8.317, 3.921], [-5.881, 8.317, 3.921], [1.96, 2.772, 3.921], [-1.96, 2.772, 3.921], [-7.841, 9.703, 3.921], [-3.921, 4.158, 3.921], [-3.921, 9.703, 3.921], [-7.841, 15.248, 3.921], [0.0, 4.158, 3.921], [-7.881, 11.092, 5.888], [-3.925, 5.544, 5.881], [-3.94, 11.083, 5.86], [-11.744, 11.098, 5.903], [0.022, 5.54, 5.882], [-5.908, 12.463, 5.866], [-1.947, 6.916, 5.886], [-5.901, 6.921, 5.867], [-9.802, 12.533, 5.978], [1.979, 6.937, 5.884], [-3.931, 9.628, 7.756], [-3.905, 4.141, 7.826], [0.036, 4.177, 7.852], [-5.938, 13.842, 7.823], [-7.92, 9.708, 7.854], [-5.941, 8.308, 7.821], [-1.924, 2.78, 7.848], [-7.834, 15.312, 7.914], [-1.944, 8.284, 7.863], [-9.779, 13.88, 8.059], [-3.972, 11.011, 9.693], [-5.97, 12.33, 9.679], [-5.917, 6.822, 9.705], [-3.907, 5.531, 9.774], [0.079, 5.55, 9.815], [-8.007, 11.112, 9.828], [2.004, 6.997, 9.842], [-1.929, 6.924, 9.879], [-11.697, 11.215, 9.9], [-9.804, 12.706, 10.29], [-3.899, 9.342, 11.324], [-3.935, 4.023, 11.634], [-7.962, 9.557, 11.622], [-5.984, 8.236, 11.631], [-5.937, 13.63, 11.663], [-7.786, 15.153, 11.674], [0.097, 4.298, 11.792], [-1.825, 2.894, 11.788], [-2.001, 8.097, 12.035], [-4.4, 11.618, 12.71], [1.966, 3.125, 12.823], [-0.345, 6.33, 13.082], [-3.6, 6.858, 13.221], [-11.101, 11.521, 13.136], [-6.126, 6.923, 13.648], [-4.552, 9.249, 13.724], [1.94, 7.27, 13.826], [-6.501, 12.797, 13.893], [-8.681, 10.108, 13.906], [-4.256, 4.684, 14.004], [2.617, 5.032, 14.199], [-2.554, 10.183, 14.572], [0.404, 2.392, 14.449], [-6.459, 10.521, 14.59], [-8.197, 7.916, 14.652], [-8.49, 13.702, 15.006], [-0.866, 5.405, 15.293], [-10.413, 11.064, 15.34], [-2.96, 6.42, 15.45], [0.565, 8.5, 15.374], [-5.756, 8.236, 15.697], [-1.014, 3.192, 16.205], [-3.429, 8.754, 16.352], [1.272, 6.073, 16.276], [-7.908, 11.617, 16.292], [-5.924, 14.354, 16.329], [-5.217, 5.922, 16.417], [-8.308, 15.585, 16.55], [-10.216, 13.038, 16.728], [-1.043, 7.434, 16.953], [-7.64, 7.393, 16.982], [-5.697, 10.221, 17.031], [-1.636, 9.613, 17.87], [-0.954, 1.351, 17.794], [-3.607, 6.873, 17.941], [0.889, 4.156, 17.679], [-6.2, 12.491, 17.836], [-8.121, 9.693, 17.822], [-6.109, 6.464, 18.682], [-1.595, 3.738, 18.53], [-4.156, 9.27, 18.696], [0.436, 6.536, 18.631], [-6.831, 14.836, 18.576], [-8.759, 12.068, 18.594], [-0.002, 8.846, 19.377], [-11.166, 11.56, 19.285], [-2.079, 5.928, 19.374], [-9.248, 14.347, 19.231], [-4.637, 11.56, 19.384], [-6.626, 8.731, 19.421], [-2.361, 10.157, 20.36], [-1.68, 1.858, 20.278], [-4.327, 7.403, 20.37], [0.257, 4.639, 20.245], [-6.959, 12.96, 20.268], [-8.912, 10.179, 20.262], [-3.804, 5.117, 20.881], [0.799, 2.345, 20.731], [-1.781, 7.849, 20.743], [2.762, 5.089, 20.712], [-4.467, 13.428, 20.813], [-6.407, 10.648, 20.761], [-6.056, 6.465, 21.971], [-1.528, 3.756, 21.803], [-4.097, 9.251, 21.927], [0.508, 6.478, 21.9], [-6.735, 14.803, 21.867], [-8.708, 12.03, 21.836], [-4.661, 11.546, 22.362], [-0.085, 8.783, 22.404], [-6.604, 8.78, 22.372], [-2.013, 6.045, 22.39], [-9.225, 14.342, 22.321], [-11.182, 11.572, 22.326], [-2.389, 10.141, 23.398], [-1.66, 1.9, 23.269], [-4.297, 7.412, 23.379], [0.222, 4.574, 23.264], [-6.985, 12.898, 23.265], [-8.915, 10.163, 23.277], [-3.809, 5.131, 24.047], [0.737, 2.355, 24.024], [-1.857, 7.891, 24.092], [2.722, 5.125, 23.971], [-4.484, 13.421, 23.995], [-6.478, 10.657, 24.0], [-3.977, 11.059, 24.856], [0.71, 8.315, 24.869], [-5.93, 8.275, 24.85], [-1.228, 5.5, 24.892], [-8.465, 13.848, 24.841], [-10.453, 11.095, 24.849]]}, "structure_relaxed_in_r2scan": {"lattice_angstrom": [[3.921, 5.545, 0.0], [-11.762, 11.089, 0.0], [-1.6, 1.277, 42.651]], "species": ["Pt", "Pt", "Pt", "Pt", "Pt", "Pt", "Pt", "Pt", "Pt", "Pt", "Pt", "Pt", "Si", "Si", "Si", "Si", "Si", "Si", "Si", "Si", "Si", "Si", "Si", "Pt", "Pt", "Pt", "Pt", "Pt", "Si", "Pt", "Pt", "Pt", "Si", "Si", "Si", "Ge", "Ge", "Si", "Si", "Ge", "Ge", "Ge", "Ge", "Ge", "Ge", "Si", "Si", "Ge", "Si", "Si", "Si", "Ge", "Si", "Si", "Si", "Si", "Ge", "Ge", "Ge", "Ge", "Ge", "Si", "Si", "Si", "Si", "Si", "Si", "Ge", "Ge", "Ge", "Ge", "Ge", "Si", "Si", "Si", "Si", "Si", "Ge", "Ge", "Ge", "Ge", "Ge", "Si", "Si", "Si", "Si", "Si", "Ge", "Ge", "Ge", "Ge", "Ge", "Si", "Si", "Si", "Si", "Si", "Ge", "Ge", "Ge", "Ge", "Ge", "Si", "Si", "Si", "Si", "Si", "Ge", "Ge", "Ge", "Ge", "Ge", "Si", "Si", "Si", "Si", "Si", "Ge", "Ge", "Ge", "Ge", "Ge", "Si", "Si", "Si", "Si", "Si", "Ge", "Ge", "Ge", "Ge", "Ge", "Ge", "Ge", "Ge", "Si", "Ge", "Si", "Si", "Ge", "Si", "Si", "Si", "Ge", "Ge", "Si", "Si", "Si", "Ge", "Ge", "Si", "Ge", "Si", "Ge", "Ge", "Si", "Si", "Ge", "Si", "Si", "Pt", "Ge", "Pt", "Ge", "Si", "Pt", "Pt", "Pt", "Pt", "Pt", "Pt", "Pt", "Si", "Si", "Si", "Si", "Si", "Si", "Si", "Si", "Si", "Si", "Si", "Pt", "Pt", "Pt", "Pt", "Pt", "Pt", "Pt", "Pt", "Pt", "Pt", "Pt", "Si", "Si", "Si", "Si", "Si", "Si", "Si", "Si", "Si", "Si", "Si", "Si", "Pt", "Pt", "Pt", "Pt", "Pt", "Pt", "Mo", "Mo", "Mo", "Mo", "Mo", "Mo", "Si", "Si", "Si", "Si", "Si", "Si", "Si", "Si", "Si", "Si", "Si", "Si", "Mo", "Mo", "Mo", "Mo", "Mo", "Mo", "Pt", "Pt", "Pt", "Pt", "Pt", "Pt", "Si", "Si", "Si", "Si", "Si", "Si", "Si", "Si", "Si", "Si", "Si", "Si"], "cartesian_positions_angstrom": [[2.892, 4.852, -17.07], [-4.459, 13.022, -17.013], [-6.427, 10.154, -16.93], [-3.603, 4.888, -16.814], [0.711, 1.712, -16.835], [-1.798, 7.472, -16.863], [-6.064, 6.092, -16.363], [0.528, 6.13, -16.349], [-4.073, 8.896, -16.341], [-8.531, 11.782, -16.391], [-1.37, 3.437, -16.268], [-6.708, 14.432, -16.232], [-4.803, 11.147, -15.516], [-0.06, 8.437, -15.497], [-9.165, 14.051, -15.757], [-1.845, 5.715, -15.259], [-6.768, 8.387, -15.371], [-11.458, 10.937, -15.054], [-5.129, 13.666, -14.567], [-4.691, 4.964, -14.431], [-3.48, 8.226, -14.095], [-0.237, 3.044, -14.173], [-7.952, 11.382, -14.073], [1.595, 7.552, -13.959], [-5.531, 7.213, -13.82], [-10.049, 12.758, -14.05], [-3.183, 10.506, -13.932], [-0.036, 5.278, -13.638], [2.323, 5.373, -13.587], [-5.812, 11.72, -13.347], [-2.812, 6.195, -13.142], [-9.753, 9.98, -13.278], [-5.79, 8.364, -11.821], [-6.188, 13.59, -11.967], [-2.036, 8.262, -11.848], [-7.539, 10.02, -11.907], [-8.108, 15.285, -11.83], [-1.953, 2.623, -11.737], [-9.887, 13.629, -11.83], [-3.877, 4.071, -11.907], [-3.907, 9.866, -11.654], [-0.018, 4.019, -11.53], [-5.849, 7.016, -9.831], [-1.971, 6.895, -9.823], [1.94, 6.85, -9.753], [-3.951, 5.529, -9.894], [-7.872, 16.542, -9.78], [-9.818, 12.368, -9.815], [-0.024, 5.511, -9.704], [-7.788, 11.134, -9.783], [-3.899, 11.241, -9.743], [-5.879, 12.611, -9.753], [-9.822, 13.808, -7.864], [-1.982, 2.752, -7.844], [-5.839, 8.343, -7.84], [-1.979, 8.331, -7.88], [-3.906, 9.767, -7.845], [-3.93, 4.156, -7.896], [-7.797, 9.722, -7.842], [-7.875, 15.219, -7.804], [-0.013, 4.116, -7.786], [-5.868, 13.932, -7.784], [-7.826, 11.098, -5.879], [-3.921, 5.534, -5.904], [-3.901, 11.105, -5.866], [-11.784, 11.087, -5.872], [-0.012, 5.539, -5.866], [-5.863, 12.485, -5.874], [-1.966, 6.939, -5.901], [-5.86, 6.946, -5.887], [-9.808, 12.46, -5.883], [1.942, 6.931, -5.874], [-5.881, 13.861, -3.921], [-1.96, 8.317, -3.921], [-5.881, 8.317, -3.921], [-9.802, 13.861, -3.921], [-1.96, 2.772, -3.921], [-7.841, 9.703, -3.921], [-3.921, 4.158, -3.921], [-3.921, 9.703, -3.921], [-7.841, 15.248, -3.921], [0.0, 4.158, -3.921], [-7.841, 11.089, -1.96], [-3.921, 5.545, -1.96], [-3.921, 11.089, -1.96], [0.0, 0.0, -1.96], [0.0, 5.545, -1.96], [-5.881, 12.475, -1.96], [-1.96, 6.931, -1.96], [-5.881, 6.931, -1.96], [-9.802, 12.475, -1.96], [1.96, 6.931, -1.96], [-5.881, 13.861, 0.0], [-1.96, 8.317, 0.0], [-5.881, 8.317, 0.0], [-9.802, 13.861, 0.0], [-1.96, 2.772, 0.0], [-7.841, 9.703, 0.0], [-3.921, 4.158, 0.0], [-3.921, 9.703, 0.0], [-7.841, 15.248, 0.0], [0.0, 4.158, 0.0], [-7.841, 11.089, 1.96], [-3.921, 5.545, 1.96], [-3.921, 11.089, 1.96], [-11.762, 11.089, 1.96], [0.0, 5.545, 1.96], [-5.881, 12.475, 1.96], [-1.96, 6.931, 1.96], [-5.881, 6.931, 1.96], [-9.802, 12.475, 1.96], [1.96, 6.931, 1.96], [-5.881, 13.861, 3.921], [-1.96, 8.317, 3.921], [-5.881, 8.317, 3.921], [1.96, 2.772, 3.921], [-1.96, 2.772, 3.921], [-7.841, 9.703, 3.921], [-3.921, 4.158, 3.921], [-3.921, 9.703, 3.921], [-7.841, 15.248, 3.921], [0.0, 4.158, 3.921], [-7.868, 11.077, 5.879], [-3.915, 5.537, 5.886], [-3.928, 11.084, 5.857], [-11.739, 11.102, 5.889], [0.03, 5.547, 5.868], [-5.901, 12.449, 5.852], [-1.94, 6.911, 5.877], [-5.886, 6.918, 5.868], [-9.788, 12.515, 5.951], [1.986, 6.942, 5.878], [-3.905, 9.619, 7.748], [-3.889, 4.14, 7.836], [0.045, 4.187, 7.828], [-5.919, 13.822, 7.801], [-7.898, 9.679, 7.828], [-5.912, 8.3, 7.823], [-1.908, 2.786, 7.83], [-7.811, 15.284, 7.871], [-1.921, 8.282, 7.852], [-9.77, 13.89, 7.991], [-3.959, 11.014, 9.674], [-5.966, 12.308, 9.655], [-5.903, 6.834, 9.724], [-3.904, 5.52, 9.8], [0.1, 5.553, 9.793], [-8.01, 11.098, 9.764], [2.047, 6.975, 9.799], [-1.92, 6.898, 9.836], [-11.648, 11.185, 9.842], [-9.78, 12.696, 10.152], [-3.88, 9.344, 11.304], [-3.893, 4.003, 11.662], [-7.958, 9.619, 11.617], [-5.979, 8.302, 11.612], [-5.883, 13.621, 11.615], [-7.706, 15.171, 11.698], [0.132, 4.329, 11.794], [-1.775, 2.87, 11.721], [-1.982, 8.098, 12.0], [-4.368, 11.62, 12.656], [2.026, 3.308, 12.938], [-0.361, 6.402, 13.023], [-3.614, 6.92, 13.178], [-11.08, 11.582, 13.194], [-6.142, 6.982, 13.656], [-4.532, 9.277, 13.744], [1.941, 7.332, 13.817], [-6.504, 12.842, 13.87], [-8.684, 10.154, 13.898], [-4.182, 4.754, 14.028], [2.627, 5.149, 14.262], [-2.523, 10.267, 14.452], [0.379, 2.51, 14.426], [-6.454, 10.583, 14.554], [-8.23, 7.974, 14.628], [-8.475, 13.75, 15.038], [-0.802, 5.415, 15.261], [-10.431, 11.109, 15.386], [-2.973, 6.513, 15.446], [0.546, 8.514, 15.393], [-5.691, 8.22, 15.724], [-1.067, 3.234, 16.204], [-3.395, 8.914, 16.361], [1.274, 6.169, 16.276], [-7.97, 11.626, 16.263], [-5.941, 14.418, 16.301], [-5.284, 5.904, 16.388], [-8.342, 15.619, 16.58], [-10.235, 13.124, 16.703], [-1.115, 7.41, 16.87], [-7.671, 7.403, 16.925], [-5.725, 10.258, 16.964], [-1.662, 9.648, 17.913], [-0.966, 1.41, 17.806], [-3.626, 6.921, 17.874], [0.856, 4.21, 17.67], [-6.232, 12.518, 17.783], [-8.12, 9.695, 17.791], [-6.162, 6.48, 18.678], [-1.671, 3.769, 18.537], [-4.211, 9.306, 18.708], [0.375, 6.549, 18.624], [-6.882, 14.859, 18.568], [-8.782, 12.076, 18.57], [-0.058, 8.805, 19.368], [-11.163, 11.591, 19.242], [-2.076, 5.979, 19.336], [-9.28, 14.343, 19.199], [-4.67, 11.577, 19.338], [-6.629, 8.745, 19.381], [-2.374, 10.174, 20.349], [-1.7, 1.884, 20.274], [-4.341, 7.407, 20.343], [0.222, 4.654, 20.218], [-6.99, 12.972, 20.235], [-8.919, 10.189, 20.248], [-3.803, 5.112, 20.792], [0.776, 2.358, 20.698], [-1.818, 7.865, 20.756], [2.748, 5.104, 20.64], [-4.49, 13.435, 20.762], [-6.421, 10.661, 20.726], [-6.093, 6.493, 21.925], [-1.508, 3.75, 21.843], [-4.098, 9.25, 21.954], [0.458, 6.502, 21.856], [-6.759, 14.812, 21.826], [-8.71, 12.027, 21.85], [-4.667, 11.559, 22.324], [-0.088, 8.812, 22.381], [-6.637, 8.802, 22.332], [-2.05, 6.034, 22.35], [-9.233, 14.355, 22.257], [-11.202, 11.58, 22.287], [-2.361, 10.192, 23.362], [-1.706, 1.882, 23.238], [-4.356, 7.391, 23.332], [0.236, 4.62, 23.267], [-6.977, 12.921, 23.237], [-8.959, 10.143, 23.255], [-3.834, 5.153, 24.034], [0.666, 2.364, 23.947], [-1.91, 7.896, 24.035], [2.665, 5.138, 23.894], [-4.504, 13.42, 23.977], [-6.5, 10.67, 23.96], [-3.972, 11.034, 24.85], [0.635, 8.356, 24.856], [-5.953, 8.32, 24.843], [-1.209, 5.473, 24.907], [-8.469, 13.87, 24.776], [-10.493, 11.106, 24.828]]}}, {"contact_face": "(010)", "contact_strains_percent": [0.7, -6.2], "area_angstrom2": 108.7, "formula": "Ge65Mo12Pt49Si125", "electron_barrier_eV": 0.81, "hole_barrier_eV": 0.23, "interface_energy_J_per_m2": 0.62, "k_mesh": [4, 2, 1], "largest_force_eV_per_angstrom": 0.059, "relaxation_settled": true, "thickest_mixed_layer_angstrom": 1.5, "contact_atoms": 121, "contact_atoms_over_3.6_angstrom_from_the_semiconductors": 83, "structure_from_the_learned_potential": {"lattice_angstrom": [[3.921, 5.545, 0.0], [-11.762, 11.089, 0.0], [-3.841, 0.493, 42.017]], "species": ["Pt", "Pt", "Pt", "Pt", "Pt", "Pt", "Pt", "Pt", "Pt", "Pt", "Pt", "Pt", "Si", "Si", "Si", "Si", "Si", "Si", "Si", "Si", "Si", "Si", "Si", "Pt", "Pt", "Pt", "Pt", "Pt", "Si", "Si", "Ge", "Pt", "Si", "Ge", "Si", "Ge", "Ge", "Si", "Ge", "Ge", "Si", "Ge", "Ge", "Si", "Ge", "Si", "Si", "Si", "Ge", "Ge", "Si", "Si", "Si", "Si", "Ge", "Si", "Ge", "Si", "Ge", "Ge", "Ge", "Si", "Si", "Si", "Si", "Si", "Ge", "Ge", "Ge", "Ge", "Ge", "Si", "Si", "Si", "Si", "Si", "Ge", "Ge", "Ge", "Ge", "Ge", "Si", "Si", "Si", "Si", "Si", "Ge", "Ge", "Ge", "Ge", "Ge", "Si", "Si", "Si", "Si", "Si", "Ge", "Ge", "Ge", "Ge", "Ge", "Si", "Si", "Si", "Si", "Si", "Ge", "Ge", "Ge", "Ge", "Ge", "Si", "Si", "Si", "Si", "Si", "Ge", "Ge", "Ge", "Ge", "Ge", "Si", "Si", "Si", "Si", "Si", "Ge", "Ge", "Ge", "Ge", "Ge", "Si", "Ge", "Ge", "Ge", "Ge", "Ge", "Si", "Si", "Si", "Si", "Si", "Ge", "Si", "Si", "Ge", "Si", "Si", "Ge", "Ge", "Ge", "Si", "Ge", "Si", "Ge", "Si", "Ge", "Ge", "Si", "Pt", "Pt", "Si", "Pt", "Si", "Pt", "Pt", "Si", "Pt", "Pt", "Si", "Si", "Si", "Si", "Si", "Si", "Si", "Si", "Si", "Si", "Pt", "Pt", "Pt", "Pt", "Pt", "Pt", "Pt", "Pt", "Pt", "Pt", "Pt", "Pt", "Si", "Si", "Si", "Si", "Si", "Si", "Si", "Si", "Si", "Si", "Si", "Si", "Pt", "Pt", "Pt", "Pt", "Pt", "Pt", "Mo", "Mo", "Mo", "Mo", "Mo", "Mo", "Si", "Si", "Si", "Si", "Si", "Si", "Si", "Si", "Si", "Si", "Si", "Si", "Mo", "Mo", "Mo", "Mo", "Mo", "Mo", "Pt", "Pt", "Pt", "Pt", "Pt", "Pt", "Si", "Si", "Si", "Si", "Si", "Si", "Si", "Si", "Si", "Si", "Si", "Si"], "cartesian_positions_angstrom": [[-5.832, 9.317, -16.718], [-3.142, 3.834, -16.76], [-3.737, 12.228, -16.682], [-1.256, 6.689, -16.692], [-8.45, 14.946, -16.586], [-10.353, 12.161, -16.489], [-6.104, 13.588, -16.003], [-8.028, 10.812, -15.953], [0.991, 5.283, -16.013], [-5.382, 5.213, -15.949], [-3.447, 8.097, -15.939], [-0.674, 2.737, -16.024], [-5.562, 11.278, -15.39], [3.264, 5.93, -15.242], [-2.965, 5.732, -15.183], [-0.608, 8.318, -15.043], [1.528, 3.066, -14.97], [-7.426, 8.468, -14.961], [-5.047, 8.831, -14.329], [-7.672, 14.38, -14.271], [-1.586, 4.043, -14.29], [-2.808, 11.811, -14.23], [-9.329, 11.78, -14.128], [1.486, 7.26, -14.04], [-9.132, 9.386, -13.602], [-6.938, 12.131, -13.47], [-4.356, 6.644, -13.4], [-1.953, 9.373, -13.384], [-0.259, 5.856, -13.315], [-4.784, 10.943, -13.184], [-11.417, 11.04, -13.116], [-9.658, 13.763, -12.608], [-2.12, 7.208, -12.465], [-7.321, 9.947, -12.011], [-2.121, 2.868, -11.972], [-3.979, 4.528, -11.936], [0.107, 4.006, -11.798], [-5.482, 8.196, -11.751], [-6.193, 13.747, -11.664], [-3.639, 9.712, -11.482], [-8.136, 15.129, -11.357], [-9.763, 12.541, -10.143], [-1.979, 6.825, -9.988], [-7.816, 11.066, -9.893], [1.869, 6.998, -9.906], [0.009, 5.463, -9.843], [3.866, 5.651, -9.728], [-3.97, 5.516, -9.747], [-5.822, 7.001, -9.701], [-5.846, 12.434, -9.662], [-3.826, 11.175, -9.642], [-9.775, 13.823, -7.996], [-1.955, 8.242, -7.959], [-1.97, 2.766, -7.888], [-7.852, 9.746, -7.865], [-5.897, 13.915, -7.802], [0.024, 4.12, -7.862], [-5.868, 8.397, -7.793], [-7.868, 15.302, -7.802], [-3.94, 4.111, -7.83], [-3.861, 9.702, -7.777], [-7.85, 11.109, -5.886], [-3.926, 5.532, -5.888], [-3.902, 11.106, -5.851], [-11.763, 11.115, -5.851], [0.005, 5.52, -5.9], [-5.878, 12.483, -5.873], [-1.956, 6.914, -5.926], [-5.868, 6.947, -5.875], [-9.798, 12.506, -5.939], [1.951, 6.935, -5.9], [-5.881, 13.861, -3.921], [-1.96, 8.317, -3.921], [-5.881, 8.317, -3.921], [-9.802, 13.861, -3.921], [-1.96, 2.772, -3.921], [-7.841, 9.703, -3.921], [-3.921, 4.158, -3.921], [-3.921, 9.703, -3.921], [-7.841, 15.248, -3.921], [0.0, 4.158, -3.921], [-7.841, 11.089, -1.96], [-3.921, 5.545, -1.96], [-3.921, 11.089, -1.96], [0.0, 0.0, -1.96], [0.0, 5.545, -1.96], [-5.881, 12.475, -1.96], [-1.96, 6.931, -1.96], [-5.881, 6.931, -1.96], [-9.802, 12.475, -1.96], [1.96, 6.931, -1.96], [-5.881, 13.861, 0.0], [-1.96, 8.317, 0.0], [-5.881, 8.317, 0.0], [-9.802, 13.861, 0.0], [-1.96, 2.772, 0.0], [-7.841, 9.703, 0.0], [-3.921, 4.158, 0.0], [-3.921, 9.703, 0.0], [-7.841, 15.248, 0.0], [0.0, 4.158, 0.0], [-7.841, 11.089, 1.96], [-3.921, 5.545, 1.96], [-3.921, 11.089, 1.96], [-11.762, 11.089, 1.96], [0.0, 5.545, 1.96], [-5.881, 12.475, 1.96], [-1.96, 6.931, 1.96], [-5.881, 6.931, 1.96], [-9.802, 12.475, 1.96], [1.96, 6.931, 1.96], [-5.881, 13.861, 3.921], [-1.96, 8.317, 3.921], [-5.881, 8.317, 3.921], [1.96, 2.772, 3.921], [-1.96, 2.772, 3.921], [-7.841, 9.703, 3.921], [-3.921, 4.158, 3.921], [-3.921, 9.703, 3.921], [-7.841, 15.248, 3.921], [0.0, 4.158, 3.921], [-7.857, 11.075, 5.887], [-3.934, 5.555, 5.882], [-3.926, 11.064, 5.899], [-11.748, 11.085, 5.876], [0.01, 5.572, 5.871], [-5.89, 12.461, 5.917], [-1.96, 6.945, 5.93], [-5.896, 6.924, 5.868], [-9.8, 12.488, 5.901], [1.979, 6.939, 5.857], [-1.957, 2.892, 7.722], [-7.862, 9.655, 7.826], [-7.843, 15.237, 7.832], [-3.898, 9.643, 7.846], [0.029, 4.216, 7.843], [-3.954, 4.185, 7.847], [-5.885, 8.291, 7.837], [-9.807, 13.864, 7.888], [-5.904, 13.808, 7.935], [-1.943, 8.249, 7.986], [-0.014, 0.145, 9.655], [1.963, 7.094, 9.632], [-7.941, 11.014, 9.788], [0.052, 5.65, 9.782], [-5.887, 6.871, 9.758], [-3.908, 11.001, 9.811], [-3.902, 5.538, 9.843], [-9.8, 12.549, 9.911], [-5.914, 12.342, 9.887], [-1.952, 6.999, 10.129], [-7.97, 9.544, 11.621], [-8.204, 15.607, 11.704], [-2.168, 2.735, 11.71], [0.793, 4.593, 11.823], [-4.016, 4.193, 11.781], [-5.813, 8.276, 11.787], [-3.818, 9.76, 11.886], [-5.399, 13.173, 12.121], [-9.602, 13.518, 12.183], [-1.885, 8.204, 12.416], [-6.609, 10.722, 13.094], [1.98, 6.346, 13.122], [-11.159, 11.976, 13.134], [-10.086, 9.617, 13.242], [-0.535, 3.256, 13.282], [-8.68, 11.706, 13.667], [-4.409, 11.581, 13.565], [-3.837, 5.808, 13.575], [-6.126, 6.868, 13.71], [-0.146, 7.101, 13.879], [-1.567, 5.231, 14.042], [-8.25, 14.198, 14.102], [-1.289, 9.635, 14.225], [-2.894, 7.729, 14.789], [-5.405, 13.399, 14.961], [2.216, 4.823, 15.078], [0.237, 1.944, 15.268], [-6.952, 10.264, 15.312], [-7.699, 12.649, 15.886], [-9.432, 10.194, 15.936], [1.489, 7.113, 15.896], [-3.086, 10.002, 15.811], [-5.042, 7.176, 15.832], [-0.362, 4.282, 15.948], [-0.907, 8.384, 16.257], [-2.621, 5.793, 16.47], [-7.456, 8.37, 16.568], [-5.3, 11.449, 16.546], [1.884, 3.013, 16.717], [-0.178, 0.175, 16.746], [-9.391, 11.87, 17.582], [-7.372, 14.586, 17.422], [-0.25, 6.216, 17.383], [-4.869, 9.066, 17.317], [-2.245, 3.484, 17.328], [-2.813, 11.795, 17.426], [-8.817, 9.456, 18.272], [-6.834, 12.195, 18.302], [0.317, 3.879, 18.336], [-4.196, 6.659, 18.162], [2.236, 6.677, 18.319], [-2.288, 9.426, 18.122], [0.795, 1.606, 19.114], [2.807, 4.402, 19.085], [-1.732, 7.217, 18.929], [-6.371, 9.886, 18.971], [-3.781, 4.344, 18.872], [-4.376, 12.726, 19.034], [-8.631, 11.304, 19.97], [-6.669, 14.078, 19.947], [0.473, 5.765, 19.949], [-4.051, 8.54, 19.847], [-1.495, 3.012, 19.939], [-6.019, 5.737, 19.86], [-11.131, 10.813, 20.502], [-9.181, 13.607, 20.452], [-2.055, 5.334, 20.293], [-6.522, 8.033, 20.433], [-0.043, 8.079, 20.391], [-4.621, 10.824, 20.373], [-8.844, 9.44, 21.538], [-6.893, 12.215, 21.523], [0.253, 3.922, 21.556], [-4.261, 6.677, 21.416], [2.233, 6.682, 21.525], [-2.313, 9.437, 21.46], [-6.355, 9.914, 22.004], [-4.398, 12.675, 22.004], [2.769, 4.374, 22.041], [-1.764, 7.137, 21.966], [0.828, 1.61, 22.05], [-3.722, 4.387, 21.938], [-8.623, 11.304, 22.971], [-6.672, 14.069, 22.933], [0.508, 5.779, 22.997], [-4.057, 8.508, 22.869], [-1.47, 2.983, 22.982], [-6.019, 5.791, 22.846], [-11.127, 10.801, 23.647], [-9.147, 13.587, 23.667], [-1.951, 5.274, 23.636], [-6.532, 8.049, 23.633], [0.035, 8.064, 23.636], [-4.558, 10.774, 23.619], [-7.051, 10.409, 24.514], [-5.08, 13.123, 24.502], [2.064, 4.88, 24.535], [-2.487, 7.651, 24.462], [0.102, 2.081, 24.512], [-4.457, 4.948, 24.354]]}, "structure_relaxed_in_r2scan": {"lattice_angstrom": [[3.921, 5.545, 0.0], [-11.762, 11.089, 0.0], [-3.814, 0.544, 41.95]], "species": ["Pt", "Pt", "Pt", "Pt", "Pt", "Pt", "Pt", "Pt", "Pt", "Pt", "Pt", "Pt", "Si", "Si", "Si", "Si", "Si", "Si", "Si", "Si", "Si", "Si", "Si", "Pt", "Pt", "Pt", "Pt", "Pt", "Si", "Si", "Ge", "Pt", "Si", "Ge", "Si", "Ge", "Ge", "Si", "Ge", "Ge", "Si", "Ge", "Ge", "Si", "Ge", "Si", "Si", "Si", "Ge", "Ge", "Si", "Si", "Si", "Si", "Ge", "Si", "Ge", "Si", "Ge", "Ge", "Ge", "Si", "Si", "Si", "Si", "Si", "Ge", "Ge", "Ge", "Ge", "Ge", "Si", "Si", "Si", "Si", "Si", "Ge", "Ge", "Ge", "Ge", "Ge", "Si", "Si", "Si", "Si", "Si", "Ge", "Ge", "Ge", "Ge", "Ge", "Si", "Si", "Si", "Si", "Si", "Ge", "Ge", "Ge", "Ge", "Ge", "Si", "Si", "Si", "Si", "Si", "Ge", "Ge", "Ge", "Ge", "Ge", "Si", "Si", "Si", "Si", "Si", "Ge", "Ge", "Ge", "Ge", "Ge", "Si", "Si", "Si", "Si", "Si", "Ge", "Ge", "Ge", "Ge", "Ge", "Si", "Ge", "Ge", "Ge", "Ge", "Ge", "Si", "Si", "Si", "Si", "Si", "Ge", "Si", "Si", "Ge", "Si", "Si", "Ge", "Ge", "Ge", "Si", "Ge", "Si", "Ge", "Si", "Ge", "Ge", "Si", "Pt", "Pt", "Si", "Pt", "Si", "Pt", "Pt", "Si", "Pt", "Pt", "Si", "Si", "Si", "Si", "Si", "Si", "Si", "Si", "Si", "Si", "Pt", "Pt", "Pt", "Pt", "Pt", "Pt", "Pt", "Pt", "Pt", "Pt", "Pt", "Pt", "Si", "Si", "Si", "Si", "Si", "Si", "Si", "Si", "Si", "Si", "Si", "Si", "Pt", "Pt", "Pt", "Pt", "Pt", "Pt", "Mo", "Mo", "Mo", "Mo", "Mo", "Mo", "Si", "Si", "Si", "Si", "Si", "Si", "Si", "Si", "Si", "Si", "Si", "Si", "Mo", "Mo", "Mo", "Mo", "Mo", "Mo", "Pt", "Pt", "Pt", "Pt", "Pt", "Pt", "Si", "Si", "Si", "Si", "Si", "Si", "Si", "Si", "Si", "Si", "Si", "Si"], "cartesian_positions_angstrom": [[-5.884, 9.383, -16.676], [-3.195, 3.875, -16.611], [-3.815, 12.285, -16.63], [-1.265, 6.777, -16.556], [-8.499, 14.977, -16.554], [-10.384, 12.208, -16.5], [-6.151, 13.656, -15.979], [-8.113, 10.815, -15.932], [0.916, 5.27, -15.902], [-5.479, 5.24, -15.911], [-3.558, 8.105, -15.907], [-0.749, 2.701, -16.035], [-5.65, 11.342, -15.375], [3.278, 5.911, -15.236], [-2.939, 5.787, -15.127], [-0.583, 8.352, -14.909], [1.503, 3.074, -14.962], [-7.484, 8.472, -14.908], [-5.192, 8.829, -14.271], [-7.696, 14.487, -14.239], [-1.589, 3.984, -14.272], [-2.892, 11.784, -14.119], [-9.419, 11.784, -14.135], [1.539, 7.238, -13.927], [-9.187, 9.424, -13.587], [-7.078, 12.197, -13.472], [-4.376, 6.638, -13.397], [-1.944, 9.423, -13.328], [-0.278, 5.849, -13.359], [-4.929, 10.974, -13.167], [-11.472, 11.181, -13.061], [-9.596, 13.744, -12.605], [-2.161, 7.219, -12.474], [-7.366, 9.929, -11.974], [-2.116, 2.909, -11.875], [-3.997, 4.579, -11.879], [0.163, 3.976, -11.816], [-5.499, 8.181, -11.698], [-6.191, 13.713, -11.654], [-3.715, 9.778, -11.514], [-8.073, 15.135, -11.368], [-9.769, 12.535, -10.131], [-1.972, 6.825, -9.993], [-7.817, 11.07, -9.852], [1.872, 6.987, -9.881], [0.012, 5.446, -9.859], [3.878, 5.644, -9.711], [-3.974, 5.528, -9.686], [-5.826, 7.008, -9.648], [-5.835, 12.435, -9.631], [-3.82, 11.171, -9.621], [-9.773, 13.822, -7.988], [-1.947, 8.237, -7.942], [-1.961, 2.766, -7.868], [-7.85, 9.743, -7.839], [-5.89, 13.919, -7.78], [0.029, 4.122, -7.865], [-5.867, 8.401, -7.759], [-7.866, 15.293, -7.789], [-3.935, 4.1, -7.801], [-3.856, 9.694, -7.77], [-7.849, 11.108, -5.877], [-3.928, 5.53, -5.878], [-3.896, 11.103, -5.849], [-11.763, 11.108, -5.846], [0.01, 5.516, -5.899], [-5.875, 12.478, -5.867], [-1.954, 6.905, -5.92], [-5.867, 6.945, -5.862], [-9.799, 12.501, -5.934], [1.956, 6.932, -5.893], [-5.881, 13.861, -3.921], [-1.96, 8.317, -3.921], [-5.881, 8.317, -3.921], [-9.802, 13.861, -3.921], [-1.96, 2.772, -3.921], [-7.841, 9.703, -3.921], [-3.921, 4.158, -3.921], [-3.921, 9.703, -3.921], [-7.841, 15.248, -3.921], [0.0, 4.158, -3.921], [-7.841, 11.089, -1.96], [-3.921, 5.545, -1.96], [-3.921, 11.089, -1.96], [0.0, 0.0, -1.96], [0.0, 5.545, -1.96], [-5.881, 12.475, -1.96], [-1.96, 6.931, -1.96], [-5.881, 6.931, -1.96], [-9.802, 12.475, -1.96], [1.96, 6.931, -1.96], [-5.881, 13.861, 0.0], [-1.96, 8.317, 0.0], [-5.881, 8.317, 0.0], [-9.802, 13.861, 0.0], [-1.96, 2.772, 0.0], [-7.841, 9.703, 0.0], [-3.921, 4.158, 0.0], [-3.921, 9.703, 0.0], [-7.841, 15.248, 0.0], [0.0, 4.158, 0.0], [-7.841, 11.089, 1.96], [-3.921, 5.545, 1.96], [-3.921, 11.089, 1.96], [-11.762, 11.089, 1.96], [0.0, 5.545, 1.96], [-5.881, 12.475, 1.96], [-1.96, 6.931, 1.96], [-5.881, 6.931, 1.96], [-9.802, 12.475, 1.96], [1.96, 6.931, 1.96], [-5.881, 13.861, 3.921], [-1.96, 8.317, 3.921], [-5.881, 8.317, 3.921], [1.96, 2.772, 3.921], [-1.96, 2.772, 3.921], [-7.841, 9.703, 3.921], [-3.921, 4.158, 3.921], [-3.921, 9.703, 3.921], [-7.841, 15.248, 3.921], [0.0, 4.158, 3.921], [-7.844, 11.08, 5.875], [-3.927, 5.543, 5.886], [-3.911, 11.055, 5.895], [-11.742, 11.08, 5.866], [0.012, 5.558, 5.862], [-5.871, 12.456, 5.901], [-1.952, 6.932, 5.924], [-5.887, 6.921, 5.869], [-9.795, 12.483, 5.901], [1.981, 6.921, 5.84], [-1.95, 2.848, 7.707], [-7.838, 9.672, 7.808], [-7.829, 15.223, 7.806], [-3.878, 9.62, 7.834], [0.019, 4.19, 7.818], [-3.931, 4.158, 7.844], [-5.869, 8.284, 7.835], [-9.801, 13.865, 7.878], [-5.873, 13.822, 7.891], [-1.921, 8.232, 7.971], [0.004, 0.116, 9.623], [1.963, 7.043, 9.625], [-7.893, 11.038, 9.762], [0.041, 5.602, 9.764], [-5.851, 6.822, 9.732], [-3.877, 10.966, 9.79], [-3.862, 5.505, 9.845], [-9.796, 12.542, 9.893], [-5.861, 12.355, 9.834], [-1.935, 7.008, 10.129], [-7.894, 9.556, 11.563], [-8.177, 15.59, 11.667], [-2.199, 2.669, 11.696], [0.724, 4.521, 11.828], [-4.02, 4.187, 11.811], [-5.812, 8.233, 11.734], [-3.843, 9.747, 11.887], [-5.377, 13.196, 12.046], [-9.554, 13.524, 12.174], [-1.891, 8.189, 12.447], [-6.712, 10.807, 13.085], [2.017, 6.243, 13.086], [-11.111, 11.97, 13.073], [-10.01, 9.603, 13.198], [-0.652, 3.245, 13.364], [-8.716, 11.744, 13.807], [-4.479, 11.628, 13.508], [-3.919, 5.76, 13.647], [-6.189, 6.87, 13.69], [-0.102, 7.022, 13.824], [-1.634, 5.266, 14.1], [-8.129, 14.19, 14.081], [-1.198, 9.494, 14.349], [-2.967, 7.788, 14.708], [-5.484, 13.453, 14.975], [2.379, 4.824, 15.07], [0.259, 2.027, 15.256], [-6.95, 10.311, 15.322], [-7.725, 12.702, 15.974], [-9.422, 10.271, 15.925], [1.479, 7.105, 15.816], [-3.134, 9.94, 15.886], [-5.054, 7.293, 15.813], [-0.477, 4.288, 16.008], [-0.878, 8.424, 16.423], [-2.592, 5.983, 16.414], [-7.509, 8.403, 16.522], [-5.29, 11.476, 16.526], [1.831, 3.107, 16.674], [-0.16, 0.251, 16.712], [-9.386, 11.928, 17.6], [-7.371, 14.656, 17.437], [-0.237, 6.258, 17.413], [-4.962, 9.124, 17.339], [-2.406, 3.538, 17.238], [-2.823, 11.826, 17.393], [-8.815, 9.512, 18.289], [-6.817, 12.275, 18.317], [0.34, 3.954, 18.37], [-4.222, 6.756, 18.16], [2.253, 6.768, 18.307], [-2.258, 9.495, 18.188], [0.765, 1.683, 19.063], [2.794, 4.488, 19.043], [-1.801, 7.242, 18.94], [-6.417, 9.977, 18.981], [-3.759, 4.493, 18.871], [-4.397, 12.79, 19.007], [-8.659, 11.376, 19.983], [-6.683, 14.156, 19.961], [0.466, 5.859, 19.949], [-4.09, 8.611, 19.864], [-1.523, 3.078, 19.957], [-6.027, 5.836, 19.872], [-11.154, 10.903, 20.46], [-9.215, 13.69, 20.403], [-2.037, 5.388, 20.35], [-6.57, 8.125, 20.418], [-0.091, 8.185, 20.322], [-4.64, 10.908, 20.368], [-8.877, 9.525, 21.568], [-6.928, 12.294, 21.545], [0.238, 4.001, 21.54], [-4.31, 6.786, 21.481], [2.195, 6.776, 21.55], [-2.355, 9.537, 21.472], [-6.384, 9.995, 22.015], [-4.427, 12.759, 21.988], [2.744, 4.463, 21.997], [-1.801, 7.234, 21.947], [0.791, 1.692, 22.014], [-3.767, 4.481, 21.927], [-8.664, 11.394, 22.969], [-6.712, 14.16, 22.93], [0.458, 5.851, 22.98], [-4.076, 8.628, 22.914], [-1.495, 3.086, 22.973], [-6.071, 5.869, 22.887], [-11.131, 10.885, 23.609], [-9.149, 13.668, 23.621], [-1.968, 5.361, 23.613], [-6.518, 8.128, 23.645], [0.043, 8.142, 23.584], [-4.566, 10.878, 23.641], [-7.117, 10.498, 24.532], [-5.141, 13.213, 24.501], [2.05, 4.965, 24.476], [-2.517, 7.71, 24.468], [0.083, 2.157, 24.502], [-4.471, 5.049, 24.355]]}}, {"contact_face": "(001)", "contact_strains_percent": [4.3, -2.6], "area_angstrom2": 65.2, "formula": "Ge39Mo8Pt18Si70", "electron_barrier_eV": 0.71, "hole_barrier_eV": 0.32, "interface_energy_J_per_m2": 1.0, "rough_electron_barriers_at_the_semiconductors_upper_and_lower_faces_from_the_field_in_its_middle_eV": [0.77, 0.66], "k_mesh": [4, 4, 1], "largest_force_eV_per_angstrom": 0.056, "relaxation_settled": true, "thickest_mixed_layer_angstrom": 0.2, "contact_atoms": 56, "contact_atoms_over_3.6_angstrom_from_the_semiconductors": 40, "structure_from_the_learned_potential": {"lattice_angstrom": [[3.921, 5.545, 0.0], [-7.841, 5.545, 0.0], [2.178, -2.259, 39.394]], "species": ["Si", "Si", "Si", "Si", "Mo", "Mo", "Pt", "Pt", "Pt", "Pt", "Si", "Si", "Si", "Si", "Si", "Si", "Si", "Pt", "Ge", "Si", "Ge", "Si", "Si", "Ge", "Si", "Ge", "Ge", "Si", "Ge", "Si", "Si", "Ge", "Si", "Ge", "Si", "Ge", "Si", "Si", "Si", "Ge", "Ge", "Ge", "Si", "Si", "Si", "Ge", "Ge", "Ge", "Si", "Si", "Si", "Ge", "Ge", "Ge", "Si", "Si", "Si", "Ge", "Ge", "Ge", "Si", "Si", "Si", "Ge", "Ge", "Ge", "Si", "Si", "Si", "Ge", "Ge", "Ge", "Si", "Si", "Si", "Ge", "Ge", "Ge", "Ge", "Ge", "Ge", "Si", "Si", "Si", "Si", "Si", "Ge", "Ge", "Si", "Ge", "Ge", "Si", "Si", "Ge", "Ge", "Pt", "Si", "Si", "Si", "Si", "Si", "Si", "Si", "Mo", "Pt", "Pt", "Pt", "Pt", "Mo", "Si", "Si", "Si", "Si", "Si", "Si", "Pt", "Pt", "Mo", "Mo", "Pt", "Pt", "Si", "Si", "Si", "Si", "Si", "Si", "Pt", "Pt", "Mo", "Mo", "Pt", "Pt", "Si", "Si"], "cartesian_positions_angstrom": [[-0.11, 8.03, -17.037], [-2.091, 5.208, -16.901], [0.544, 3.405, -16.732], [2.697, 5.971, -16.584], [-1.772, 2.851, -15.893], [0.257, 5.77, -15.89], [-3.961, 6.516, -15.919], [-2.014, 9.479, -15.893], [-5.1, 9.231, -15.729], [-6.928, 6.733, -15.717], [-1.795, 7.245, -15.29], [-3.705, 4.172, -14.999], [-3.54, 10.371, -14.282], [-0.675, 4.252, -14.189], [-5.413, 7.468, -13.969], [1.11, 7.393, -13.832], [-3.529, 5.903, -13.391], [-1.101, 6.459, -13.286], [-3.771, 9.698, -11.918], [-5.832, 8.425, -11.869], [-0.107, 4.066, -11.836], [-1.822, 8.208, -11.79], [-2.077, 2.674, -11.74], [-3.926, 4.224, -11.608], [-7.773, 5.555, -9.933], [-5.85, 7.007, -9.88], [1.928, 6.82, -9.823], [-0.067, 5.487, -9.856], [-1.936, 6.978, -9.737], [-3.902, 5.62, -9.713], [-1.974, 2.719, -7.87], [-3.898, 9.735, -7.91], [-5.87, 8.342, -7.88], [-0.02, 4.125, -7.868], [-1.947, 8.345, -7.797], [-3.903, 4.167, -7.806], [-3.913, 5.556, -5.86], [-7.835, 5.546, -5.909], [-0.007, 5.526, -5.9], [-1.953, 6.933, -5.865], [-5.873, 6.946, -5.905], [1.956, 6.917, -5.884], [-1.96, 8.317, -3.921], [-5.881, 8.317, -3.921], [-1.96, 2.772, -3.921], [-3.921, 4.158, -3.921], [-3.921, 9.703, -3.921], [0.0, 4.158, -3.921], [-3.921, 5.545, -1.96], [0.0, 0.0, -1.96], [0.0, 5.545, -1.96], [-1.96, 6.931, -1.96], [-5.881, 6.931, -1.96], [1.96, 6.931, -1.96], [-1.96, 8.317, 0.0], [-5.881, 8.317, 0.0], [-1.96, 2.772, 0.0], [-3.921, 4.158, 0.0], [-3.921, 9.703, 0.0], [0.0, 4.158, 0.0], [-3.921, 5.545, 1.96], [-7.841, 5.545, 1.96], [0.0, 5.545, 1.96], [-1.96, 6.931, 1.96], [-5.881, 6.931, 1.96], [1.96, 6.931, 1.96], [-1.96, 8.317, 3.921], [1.96, 2.772, 3.921], [-1.96, 2.772, 3.921], [-3.921, 4.158, 3.921], [-3.921, 9.703, 3.921], [0.0, 4.158, 3.921], [-3.921, 5.553, 5.869], [-7.84, 5.521, 5.902], [-0.013, 5.57, 5.861], [-1.971, 6.962, 5.942], [-5.89, 6.928, 5.882], [1.974, 6.919, 5.867], [-3.918, 4.121, 7.784], [-0.004, 4.196, 7.811], [-3.938, 9.683, 7.884], [-1.94, 2.781, 7.8], [-5.914, 8.314, 7.845], [-1.961, 8.313, 7.978], [-3.85, 5.61, 9.628], [-0.021, 5.618, 9.751], [-5.883, 6.843, 9.743], [1.948, 6.963, 9.771], [-3.959, 11.065, 9.857], [-1.974, 7.015, 10.056], [0.163, 4.09, 11.54], [-1.936, 2.948, 11.62], [-5.827, 8.087, 11.765], [-3.593, 4.709, 11.794], [-4.034, 9.689, 11.846], [-2.646, 7.263, 12.532], [-1.767, 9.615, 12.783], [0.233, 4.911, 13.746], [-1.752, 2.184, 13.778], [-5.915, 7.278, 14.013], [-4.161, 10.163, 14.226], [-3.261, 5.488, 14.226], [-1.365, 7.986, 14.447], [-5.657, 4.92, 15.214], [-0.162, 1.248, 15.189], [0.555, 6.758, 15.237], [-1.42, 4.068, 15.266], [1.646, 3.846, 15.28], [-3.715, 7.757, 15.319], [-3.651, 3.543, 16.205], [-1.725, 6.289, 16.306], [0.107, 2.966, 17.084], [2.106, 5.72, 16.979], [-5.14, 6.659, 17.019], [-3.099, 9.406, 17.097], [-4.88, 4.467, 18.055], [-2.994, 7.18, 18.094], [-7.367, 6.16, 18.032], [-5.385, 8.944, 18.052], [-1.854, 4.331, 18.016], [0.108, 7.131, 17.996], [-1.584, 2.063, 18.897], [0.39, 4.856, 18.902], [-3.358, 5.403, 19.823], [-1.393, 8.187, 19.758], [-5.922, 7.232, 19.84], [-4.059, 10.066, 19.901], [-0.292, 1.244, 20.727], [1.596, 3.916, 20.744], [-5.675, 4.939, 20.88], [-3.682, 7.749, 20.873], [-1.434, 4.057, 20.72], [0.536, 6.806, 20.722], [-3.644, 3.525, 21.654], [-1.669, 6.298, 21.668]]}, "structure_relaxed_in_r2scan": {"lattice_angstrom": [[3.921, 5.545, 0.0], [-7.841, 5.545, 0.0], [2.24, -2.289, 39.342]], "species": ["Si", "Si", "Si", "Si", "Mo", "Mo", "Pt", "Pt", "Pt", "Pt", "Si", "Si", "Si", "Si", "Si", "Si", "Si", "Pt", "Ge", "Si", "Ge", "Si", "Si", "Ge", "Si", "Ge", "Ge", "Si", "Ge", "Si", "Si", "Ge", "Si", "Ge", "Si", "Ge", "Si", "Si", "Si", "Ge", "Ge", "Ge", "Si", "Si", "Si", "Ge", "Ge", "Ge", "Si", "Si", "Si", "Ge", "Ge", "Ge", "Si", "Si", "Si", "Ge", "Ge", "Ge", "Si", "Si", "Si", "Ge", "Ge", "Ge", "Si", "Si", "Si", "Ge", "Ge", "Ge", "Si", "Si", "Si", "Ge", "Ge", "Ge", "Ge", "Ge", "Ge", "Si", "Si", "Si", "Si", "Si", "Ge", "Ge", "Si", "Ge", "Ge", "Si", "Si", "Ge", "Ge", "Pt", "Si", "Si", "Si", "Si", "Si", "Si", "Si", "Mo", "Pt", "Pt", "Pt", "Pt", "Mo", "Si", "Si", "Si", "Si", "Si", "Si", "Pt", "Pt", "Mo", "Mo", "Pt", "Pt", "Si", "Si", "Si", "Si", "Si", "Si", "Pt", "Pt", "Mo", "Mo", "Pt", "Pt", "Si", "Si"], "cartesian_positions_angstrom": [[-0.11, 8.018, -16.956], [-2.11, 5.194, -16.889], [0.559, 3.364, -16.65], [2.626, 6.021, -16.539], [-1.784, 2.91, -15.774], [0.216, 5.73, -15.816], [-4.027, 6.482, -15.881], [-2.073, 9.462, -15.839], [-5.105, 9.252, -15.673], [-6.964, 6.706, -15.665], [-1.858, 7.226, -15.278], [-3.777, 4.183, -14.978], [-3.605, 10.411, -14.219], [-0.743, 4.319, -14.024], [-5.463, 7.491, -13.935], [1.066, 7.337, -13.799], [-3.566, 5.954, -13.364], [-1.177, 6.551, -13.243], [-3.8, 9.71, -11.862], [-5.829, 8.39, -11.813], [-0.101, 3.993, -11.724], [-1.847, 8.267, -11.736], [-2.068, 2.618, -11.713], [-3.906, 4.21, -11.6], [-7.783, 5.556, -9.88], [-5.848, 6.981, -9.841], [1.914, 6.806, -9.773], [-0.07, 5.478, -9.802], [-1.918, 6.993, -9.71], [-3.876, 5.628, -9.71], [-1.976, 2.716, -7.844], [-3.902, 9.731, -7.882], [-5.868, 8.337, -7.864], [-0.024, 4.113, -7.843], [-1.941, 8.355, -7.777], [-3.893, 4.17, -7.805], [-3.908, 5.556, -5.861], [-7.835, 5.548, -5.896], [-0.005, 5.526, -5.889], [-1.948, 6.934, -5.858], [-5.871, 6.943, -5.897], [1.955, 6.914, -5.87], [-1.96, 8.317, -3.921], [-5.881, 8.317, -3.921], [-1.96, 2.772, -3.921], [-3.921, 4.158, -3.921], [-3.921, 9.703, -3.921], [0.0, 4.158, -3.921], [-3.921, 5.545, -1.96], [0.0, 0.0, -1.96], [0.0, 5.545, -1.96], [-1.96, 6.931, -1.96], [-5.881, 6.931, -1.96], [1.96, 6.931, -1.96], [-1.96, 8.317, 0.0], [-5.881, 8.317, 0.0], [-1.96, 2.772, 0.0], [-3.921, 4.158, 0.0], [-3.921, 9.703, 0.0], [0.0, 4.158, 0.0], [-3.921, 5.545, 1.96], [-7.841, 5.545, 1.96], [0.0, 5.545, 1.96], [-1.96, 6.931, 1.96], [-5.881, 6.931, 1.96], [1.96, 6.931, 1.96], [-1.96, 8.317, 3.921], [1.96, 2.772, 3.921], [-1.96, 2.772, 3.921], [-3.921, 4.158, 3.921], [-3.921, 9.703, 3.921], [0.0, 4.158, 3.921], [-3.923, 5.556, 5.856], [-7.838, 5.523, 5.895], [-0.01, 5.572, 5.853], [-1.971, 6.965, 5.943], [-5.889, 6.931, 5.878], [1.974, 6.92, 5.858], [-3.928, 4.13, 7.759], [0.004, 4.188, 7.786], [-3.937, 9.688, 7.877], [-1.947, 2.796, 7.776], [-5.908, 8.314, 7.835], [-1.959, 8.32, 7.977], [-3.837, 5.628, 9.576], [-0.008, 5.612, 9.704], [-5.873, 6.856, 9.739], [1.946, 6.974, 9.731], [-3.959, 11.09, 9.828], [-1.943, 6.998, 10.035], [0.168, 4.101, 11.509], [-1.934, 2.95, 11.585], [-5.807, 8.098, 11.759], [-3.613, 4.699, 11.743], [-4.059, 9.755, 11.844], [-2.589, 7.17, 12.559], [-1.78, 9.588, 12.746], [0.202, 4.9, 13.727], [-1.776, 2.198, 13.761], [-5.954, 7.256, 14.0], [-4.156, 10.17, 14.215], [-3.249, 5.468, 14.264], [-1.364, 7.981, 14.456], [-5.641, 4.896, 15.197], [-0.191, 1.26, 15.17], [0.571, 6.717, 15.22], [-1.417, 4.052, 15.272], [1.634, 3.85, 15.253], [-3.713, 7.728, 15.308], [-3.643, 3.505, 16.198], [-1.699, 6.266, 16.306], [0.126, 2.944, 17.088], [2.125, 5.688, 16.993], [-5.066, 6.599, 17.063], [-3.077, 9.381, 17.085], [-4.855, 4.388, 18.054], [-2.93, 7.167, 18.092], [-7.343, 6.147, 18.027], [-5.373, 8.914, 18.038], [-1.844, 4.316, 18.029], [0.114, 7.109, 17.995], [-1.588, 2.047, 18.888], [0.396, 4.845, 18.898], [-3.357, 5.397, 19.804], [-1.39, 8.169, 19.792], [-5.975, 7.253, 19.865], [-4.036, 10.049, 19.888], [-0.331, 1.216, 20.734], [1.613, 3.935, 20.755], [-5.656, 4.946, 20.885], [-3.698, 7.732, 20.885], [-1.408, 4.024, 20.738], [0.557, 6.773, 20.726], [-3.624, 3.497, 21.644], [-1.652, 6.276, 21.668]]}}], "notes_on_the_results": {"notes": ["in 1 of its 3 cells the two crystals have mixed, so the interface isn't abrupt: the barrier there is that of the mixed layer found, and not of the contact's own crystal and face, and the interface energy includes the heat of that reaction, as far as this thin cell and short search let it go", "the search could add or remove atoms at the chemical potentials given, as if from a reservoir, and the interface energy includes what that gained; had the two crystals been their only source, with pure elements left over, the same cells would give 2.09 J/m², or less if those elements reacted in turn"]}, "run_times": ["structure search with the learned potential PET-MAD, 3 runs (135 to 254 atoms): 992 to 2,043 s each on 16 vCPUs (AMD EPYC).", "r²SCAN relaxation in our DFT code, 2 runs (251 to 254 atoms): 399 to 716 s each on 60 vCPUs (AMD EPYC, Intel Xeon).", "r²SCAN single point in our DFT code (254 atoms): 984 s on 60 vCPUs (Intel Xeon).", "r²SCAN single point in our DFT code (251 atoms): 232 s on 60 vCPUs (Intel Xeon).", "r²SCAN relaxation in our DFT code (135 atoms): 329 s on 16 vCPUs (AMD EPYC).", "r²SCAN single point in our DFT code (135 atoms): 141 s on 16 vCPUs (AMD EPYC)."]}